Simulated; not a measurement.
{"formula": "Ce4Pd10In21", "space_group": "C2/m", "property": "relaxed structure and formation energy", "method": {"name": "r²SCAN", "program": "dft", "known_error": "On alloys and other crystals with few anions or none in our tests, it missed measured formation enthalpies by 0.05 eV per atom and volumes by 1.5% on average. Its competing phases and elements may have used any of our builds. Put on one zero, their energies agreed within 0.13 meV per atom in nine of ten, but about one magnetic run in fifty ended in another state."}, "notes": ["A learned potential took the relaxation's first steps, and DFT finished it. No distortion of lower symmetry was looked for, except any that an order of spins or orbitals brings, so the crystal may be unstable against one.", "The hull is built from a list of measured and predicted phases of these elements, in the same method. Most of those were relaxed by a learned potential and then loosely by DFT, which in a few left the potential's cell as it was.", "In our tests the cohesive energies of 22 transition metals missed by 0.4 eV per atom on average, and a compound carries its elements' errors in proportion.", "The states at the Fermi level are averaged over about 0.1 eV.", "A label such as Ce1 counts that element's sites, in the structure's order.", "The formation energy is relative to fcc Ce, fcc Pd (ferromagnetic in r²SCAN, unlike the real metal; the moments lower that metal by about 10 meV per Pd atom) and tetragonal In.", "Our list of phases has no other structure of this formula, so none was compared.", "r²SCAN leaves the 4f electron of trivalent Ce at the Fermi level, which can make an insulator a metal. A partly filled 4f shell has several states in r²SCAN, and a calculation can end in one that is up to 0.1 eV per atom above the lowest.", "r²SCAN can give a metal moments that are too large, or that the real one lacks, and can choose the wrong order.", "The moment on Ce is the spin alone, without the orbital moment, which opposes the spin and is usually larger."], "caution": "Some of these results are doubtful; see the notes after them.", "values": {"formation_energy_eV_per_atom": -0.624, "energy_above_hull_meV_per_atom": 0, "cohesive_energy_eV_per_atom": 3.69, "band_gap_eV": 0.0, "states_at_fermi_level_per_eV_per_atom": 0.34, "unenhanced_sommerfeld_coefficient_mJ_per_K2_per_mol_of_atoms": 0.81, "density_g_per_cm3": 8.89, "volume_Å3_per_atom": 21.54, "magnetic_order": "ferrimagnetic", "kind_of_order_is_decided_in_this_method": false, "net_moment_μB_per_formula_unit": 2.14, "dimensions_of_bonding": 3, "is_polar": false, "nearest_neighbours_Å": {"Pd–In": 2.67, "Ce–In": 3.2}, "neighbours": {"Ce1 and Ce2": "11 In at 3.20 to 3.89 Å and 4 Pd at 3.32 to 3.51 Å", "Pd1 and Pd2": "7 In at 2.71 to 2.90 Å, 1 Pd at 3.17 Å and 2 Ce at 3.32 to 3.40 Å", "Pd3": "7 In at 2.67 to 2.84 Å and 2 Ce at 3.45 Å", "Pd4": "8 In at 2.76 to 3.15 Å and 2 Ce at 3.51 Å", "Pd5": "9 In at 2.80 to 2.89 Å", "In1": "4 Pd at 2.81 Å and 8 In (2 at 2.95, 2 at 2.99 and 4 at 3.24 Å)", "In2 and In4": "3 Pd at 2.75 to 2.89 Å, 7 In at 2.95 to 3.48 Å and 2 Ce at 3.20 to 3.21 Å", "In3": "4 Pd (1 at 2.71, 2 at 2.76 and 1 at 2.77 Å), 5 In (2 at 3.11, 1 at 3.14 and 2 at 3.19 Å) and 1 Ce at 3.36 Å", "In5 and In8": "4 Pd at 2.79 to 2.90 Å, 5 In at 3.14 to 3.29 Å and 3 Ce at 3.33 to 3.53 Å", "In6 and In7": "3 Pd at 2.77 to 2.81 Å, 6 In at 3.06 to 3.54 Å and 3 Ce at 3.28 to 3.44 Å", "In9": "3 Pd (1 at 2.67, 1 at 2.83 and 1 at 2.86 Å), 10 In at 3.24 to 3.54 Å and 2 Ce at 3.88 and 3.89 Å", "In10": "5 Pd (1 at 2.80, 2 at 2.88 and 2 at 2.90 Å), 6 In at 3.17 to 3.38 Å and 2 Ce at 3.56 and 3.58 Å", "In11": "4 Pd (1 at 2.82, 2 at 2.83 and 1 at 3.15 Å), 6 In at 2.98 to 3.25 Å and 1 Ce at 3.40 Å"}, "lowest_mixture_of_other_formulas": [{"formula": "CePd2In4", "space_group": "Pnma", "share_of_atoms": 0.618, "formation_energy_eV_per_atom": -0.658, "structure_is_from": "the Materials Project"}, {"formula": "Pd2In3", "space_group": "P-3m1", "share_of_atoms": 0.247, "formation_energy_eV_per_atom": -0.556, "structure_is_from": "the Materials Project"}, {"formula": "Ce5Pd2In19", "space_group": "P4/mmm", "share_of_atoms": 0.135, "formation_energy_eV_per_atom": -0.558, "structure_is_from": "OQMD"}], "energy_above_that_mixture_meV_per_atom": -5}, "measured": ["Measured at an unlisted temperature: a = 23.082 Å, b = 4.525 Å, c = 17.150 Å and β = 124.52° (Zaremba et al., Zeitschrift für anorganische und allgemeine Chemie 629, 434, 2003; COD 1536975). The relaxed volume is 2.2% larger. In the measured cell, the relaxed fractional coordinates put every atom within 0.10 Å of its measured place.", "Measured: volume 21.08 Å³/atom (diffraction)."], "structure": {"cell": {"a": 23.32, "b": 4.542, "c": 17.302, "beta": 124.64}, "sites": [["Ce", "4i", 0.2712, 0, 0.6749], ["Ce", "4i", 0.379, 0, 0.1688], ["Pd", "4i", 0.0054, 0, 0.687], ["Pd", "4i", 0.154, 0, 0.3881], ["Pd", "4i", 0.2499, 0, 0.8848], ["Pd", "4i", 0.3649, 0, 0.3953], ["Pd", "4i", 0.4756, 0, 0.8898], ["In", "2a", 0, 0, 0], ["In", "4i", 0.0424, 0, 0.8687], ["In", "4i", 0.1015, 0, 0.4968], ["In", "4i", 0.1153, 0, 0.2044], ["In", "4i", 0.1296, 0, 0.697], ["In", "4i", 0.2018, 0, 0.0013], ["In", "4i", 0.2498, 0, 0.2065], ["In", "4i", 0.2994, 0, 0.4963], ["In", "4i", 0.384, 0, 0.9477], ["In", "4i", 0.436, 0, 0.7039], ["In", "4i", 0.4908, 0, 0.4073]], "relaxed_in": "r²SCAN", "before_relaxation": {"source": "a measured one from the Crystallography Open Database", "space_group": "C2/m", "cell": {"a": 23.082, "b": 4.525, "c": 17.15, "beta": 124.52}, "sites": [["Ce", "4i", 0.2722, 0, 0.677], ["Ce", "4i", 0.3783, 0, 0.166], ["Pd", "4i", 0.0053, 0, 0.6882], ["Pd", "4i", 0.1534, 0, 0.3857], ["Pd", "4i", 0.2521, 0, 0.8868], ["Pd", "4i", 0.3638, 0, 0.3935], ["Pd", "4i", 0.475, 0, 0.8865], ["In", "2a", 0, 0, 0], ["In", "4i", 0.0414, 0, 0.8722], ["In", "4i", 0.1018, 0, 0.4973], ["In", "4i", 0.1126, 0, 0.1979], ["In", "4i", 0.1303, 0, 0.6986], ["In", "4i", 0.2008, 0, 0.0005], ["In", "4i", 0.248, 0, 0.2042], ["In", "4i", 0.2993, 0, 0.4961], ["In", "4i", 0.3889, 0, 0.9503], ["In", "4i", 0.4356, 0, 0.7027], ["In", "4i", 0.4905, 0, 0.4064]]}}, "notes_on_the_results": {"notes": ["The relaxed crystal is itself among the listed phases, one from the Materials Project, and the Materials Project or the COD lists a sample in its space group.", "The magnetic order is undecided, since the lowest states are too close to rank with confidence.", "In its magnetic order, a distortion shifts atoms by up to 0.02 Å, which is averaged out in the structure that is given."]}, "run_times": {"relaxation_and_ground_state": ["The learned potential PET-MAD, first guess at the structure, which DFT may not use (35 atoms): 13 s on 4 vCPUs (AMD EPYC).", "r²SCAN single point, 11 runs (spin-polarised): from 6.5 min (35 atoms, 80 k-points, light settings) to 56 min (70 atoms, 40 k-points, light settings) on 16 vCPUs, summing to 4.0 h.", "r²SCAN single point, 19 runs (spin-polarised): from 13 min (35 atoms, 96 k-points, light settings) to 3.8 h (70 atoms, 40 k-points, light settings) on 32 vCPUs, summing to 24 h.", "r²SCAN relaxation, with its SCF unconverged, 6 runs (35 atoms, spin-polarised): from 15 min to 1.8 h (both of those: 135 k-points) on 16 vCPUs, summing to 4.6 h.", "r²SCAN relaxation, 8 runs (35 atoms, spin-polarised): from 44 min (60 k-points, 4 steps) to 4.2 h (135 k-points, 5 steps) on 32 vCPUs, summing to 19 h.", "r²SCAN relaxation (35 atoms, 60 k-points, spin-polarised, 4 steps): 21 min on 16 vCPUs (Intel Xeon).", "r²SCAN single point, 5 runs (light settings): from 13 s (35 atoms, 81 k-points) to 12 min (70 atoms, 48 k-points, spin-polarised) on 16 vCPUs, summing to 34 min.", "r²SCAN single point, with its SCF unconverged, 10 runs (spin-polarised): from 14 min (35 atoms, 135 k-points) to 70 min (70 atoms, 40 k-points, light settings) on 16 vCPUs, summing to 6.3 h.", "r²SCAN single point with band energies, with its SCF unconverged, 2 runs (35 atoms, 135 k-points, bands at 114 k-points, spin-polarised): 77 min to 2.4 h each on 16 vCPUs (Intel Xeon).", "r²SCAN single point with band energies (35 atoms, 135 k-points, bands at 114 k-points, spin-polarised): 1.8 h on 32 vCPUs (Intel Xeon).", "Together these used 1753 vCPU-hours."]}}